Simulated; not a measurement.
{"formula": "Tl2Ni(SeO3)2", "space_group": "C2/m", "property": "magnetic ground state among collinear orders", "method": {"name": "r²SCAN+U+rVV10 (U = 2.4 eV on Ni)", "program": "dft", "known_error": "On oxides and halides with a U in our tests, it told rightly whether a magnet has a net moment or is an antiferromagnet in 158 of 184, missed measured ordered moments by 0.3 μB on average, and gave an order to 10 of 11 that really have none. Its competing phases and elements may have used any of our builds. Put on one zero, their energies agreed within 0.13 meV per atom in nine of ten, but about one magnetic run in fifty ended in another state."}, "notes": ["The moments are spins alone, and a site's is that within a sphere whose radius is about 0.4 of its atom's shortest bond.", "The values with spin–orbit coupling rest on a further run, with no atom moved and the spins started along c. All the others leave it out.", "In our tests on oxides of divalent Mn or Ni, the gap in r²SCAN with a U was mostly too narrow, by up to 1.8 eV."], "caution": "Some of these results are doubtful; see the notes after them.", "structure": {"cell": {"a": 11.713, "b": 5.291, "c": 7.676, "beta": 127.16}, "sites": [["Tl", "4i", 0.1859, 0, 0.7351], ["Ni", "2a", 0, 0, 0], ["Se", "4i", 0.4514, 0, 0.6867], ["O", "4i", 0.3679, 0, 0.1379], ["O", "8j", 0.1023, 0.2514, 0.236]], "relaxed_in": "r²SCAN+U+rVV10 (U = 2.4 eV on Ni)", "starting_structure": "a calculated one from the Alexandria database"}, "values": {"magnetic_order": "antiferromagnetic", "kind_of_order_is_decided_in_this_method": true, "net_moment_μB_per_formula_unit": 0.0, "site_moments_μB": {"Ni": [1.66, -1.66]}, "with_spin_orbit": {"sizes_of_spin_moments_μB": {"Ni": 1.66}}, "without_it_on_the_same_k_points": {"sizes_of_spin_moments_μB": {"Ni": 1.66}}, "list_of_orders": [{"order": "spins opposed in none of the Ni–Ni pairs at 5.29 Å, all at 6.43 Å and none at 6.78 Å", "energy_meV_per_magnetic_atom": -0.6}, {"order": "the ground state's order (spins opposed in all of the Ni–Ni pairs at 5.29 Å, half at 6.43 Å and half at 6.78 Å)", "energy_meV_per_magnetic_atom": -0.6}, {"order": "spins opposed in none of the Ni–Ni pairs at 5.29 Å, none at 6.43 Å and all at 6.78 Å", "energy_meV_per_magnetic_atom": -0.5}, {"order": "spins opposed in none of the Ni–Ni pairs at 5.29 Å, all at 6.43 Å and all at 6.78 Å", "energy_meV_per_magnetic_atom": -0.2}, {"order": "parallel spins", "energy_meV_per_magnetic_atom": 0}]}, "ground_state": {"method": "r²SCAN+U+rVV10", "program": "dft", "energy_above_hull_meV_per_atom": 119}, "notes_on_the_results": {"notes": ["By their coarse meshes of k-points, the list's energies can be several meV off.", "The lowest orders that were compared lie within 1 meV per magnetic atom of each other, so in this method the crystal would order only below about 10 K, if at all, unless other pairs of spins couple more strongly.", "Spins are opposed in all of the Ni–Ni pairs at 5.29 Å and in half at 6.43 Å. The spins form alternating (1 1 −1) layers, 4.4 Å apart.", "This is the lowest state found from ten collinear starts. The list's distances and energies, per Ni, are from rougher runs with fewer k-points, on the structure relaxed from parallel spins. With the two compared states relaxed and with the full k-points, this state lies 0.6 meV per Ni below parallel spins. The list leaves out the state without moments, which lies at +495.", "The electrons with a U may settle in several states, and this is the lowest that a search found in this cell."]}}